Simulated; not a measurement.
{"formula": "TlTbSe2", "space_group": "R-3m", "property": "orbital make-up of the electronic states", "method": {"name": "r²SCAN+rVV10, with Löwdin's projections of the states", "program": "our DFT code", "known_error": "In our tests on 61 crystals, our DFT code and VASP agreed within 0.05 eV on a centre and 1 point on a share nine times in ten, but another choice of orbitals often changes a share by 10 to 60% of itself, and typically moves a centre by 0.1 eV, or by 0.3 for an early metal's d and 0.7 for a metal's p."}, "notes": ["Our DFT code projects the states on free atoms' orbitals, made orthogonal by Löwdin's method, and our own script averages over energy, so counts and shares are approximate.", "A shell's centre is the mean energy of the middle 80% of its filled states, over all its element's atoms, and its marks are the means around their 10% and 90% points. Its count includes its share of the bonds, so a formally empty shell has one too.", "Energies are from the valence-band top, and states are counted down to −17 eV. A shell may have gaps between its marks, so its centre is a mean and needn't be a level. Weight in a distant band can pull a mark far out, and the centre too.", "The shares of the highest filled and the lowest empty state are means over any states that are degenerate with them. Those within 0.3 eV can differ, since a flatter band nearby can outweigh that state.", "The rest of the states lies in shells that aren't named, such as most elements' outer s, or in no orbital, as between the atoms. Most metals' empty p shells aren't projected on, so their neighbours' counts and shares take in part of that weight.", "The d shell of Tb is wide enough to take in part of the neighbours' states, so its weight in the filled states can be too high.", "These states are calculated without spin–orbit coupling, which would split Se 4p and Tl 6p.", "The remaining notes are on the crystal's structure and ground state.", "Tb is calculated as trivalent, with its 4f electrons held in the core, so their moment and levels are left out. Its PAW file is pslibrary's, regenerated with an added f projector that was set by agreement with VASP.", "The gap in r²SCAN+rVV10 is typically 20 to 30% too narrow, by our tests.", "The ground state's values with spin–orbit coupling are our DFT code's without it, plus the changes that VASP finds in r²SCAN, since our DFT code can't add it with our PAW files that hold 4f electrons in the core."], "values": {"filled_shells": {"Tl 6s": {"electrons_per_atom": 1.9, "centre_eV": -4.98, "lower_mark_eV": -6.4, "upper_mark_eV": -1.6}, "Tl 6p": {"electrons_per_atom": 0.9, "centre_eV": null, "lower_mark_eV": null, "upper_mark_eV": -2.2}, "Tb 5d": {"electrons_per_atom": 1.8, "centre_eV": null, "lower_mark_eV": null, "upper_mark_eV": -1.8}, "Se 4p": {"electrons_per_atom": 4.6, "centre_eV": -2.7, "lower_mark_eV": -4.4, "upper_mark_eV": -1.5}}, "shares_within_0.3_eV_of_the_valence_band_top_percent": {"Se 4p": 75, "Tl 6s": 21, "Tb 5d": 1, "Tl 6p": 1, "the rest": 2}, "shares_within_0.3_eV_of_the_conduction_band_bottom_percent": {"Tb 5d": 64, "Tl 6p": 15, "Se 4p": 11, "the rest": 11}, "shares_of_the_highest_filled_state_percent": {"Se 4p": 77, "Tl 6s": 22, "the rest": 1}, "shares_of_the_lowest_empty_state_percent": {"Tb 5d": 79, "Se 4p": 10, "the rest": 11}}, "structure": {"cell": {"a": 4.147, "c": 23.076}, "sites": [["Tl", "3a", 0, 0, 0], ["Tb", "3b", 0, 0, 0.5], ["Se", "6c", 0, 0, 0.2356]], "relaxed_in": "r²SCAN+rVV10", "starting_structure": "a calculated one from the Materials Project"}, "ground_state": {"method": "r²SCAN+rVV10", "program": "our DFT code", "energy_above_hull_meV_per_atom": 0, "magnetic_order_without_4f_moments": "none"}, "notes_on_the_results": {"notes": ["Part of Tl 6p lies far down, among the s bands, which pull its lower mark down to −12.9 eV, and can pull its centre too, which comes out at −5.01 eV, so neither is given as a value.", "Part of Tb 5d lies far down, among the s bands, which pull its lower mark down to −11.7 eV, and can pull its centre too, which comes out at −3.70 eV, so neither is given as a value."]}, "run_times": {"this_property": ["Our DFT code, r²SCAN+rVV10 single point with density of states (4 atoms, 7×7×7 k-mesh, 16×16×16 k-mesh for the density of states): 11 s on 16 vCPUs (AMD EPYC)."]}}